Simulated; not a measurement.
{"formula": "Pb2WO5", "space_group": "C2/m", "property": "infrared spectrum", "method": {"name": "r²SCAN, from the harmonic vibrations at Γ and the Born charges", "program": "dft", "known_error": "In our tests of r²SCAN on 200 measured infrared and Raman lines of 41 crystals, half of the frequencies were within 1.6% and nine in ten within 7%, soft ones worst, but no intensity was compared with a measurement."}, "notes": ["By symmetry, the optical modes are 14Ag + 10Bg, seen in Raman spectra alone; and 8Au + 13Bu, seen in infrared spectra alone.", "Only a few kinds of bond are examined in naming a mode's motion, so it may also stretch others.", "The lines are at their harmonic, transverse frequencies. Stability away from Γ wasn't calculated. Intensities are areas, averaged over directions and for a mole of the formula as it's written. A relative one has the largest as 100, and is null where symmetry forbids the line. Brackets give the direction of the field that is absorbed. Only the main shares of the kinetic energy are given.", "The values leave out spin–orbit coupling.", "The remaining notes are on the crystal's structure and ground state.", "In a wide-gap oxide of Ti, V, Nb, Ta, Mo or W, the gap in r²SCAN is typically 0 to 15% below the measured edge of absorption, by our tests.", "With spin–orbit coupling a gap in r²SCAN is usually too narrow, so it needn't be nearer the real one than the gap without."], "caution": "Some of these results are doubtful; see the notes after them.", "structure": {"cell": {"a": 14.28, "b": 5.835, "c": 7.381, "beta": 113.32}, "sites": [["Pb", "4i", 0.0111, 0, 0.253], ["Pb", "4i", 0.3649, 0, 0.8864], ["W", "4i", 0.3315, 0, 0.3396], ["O", "4g", 0, 0.2471, 0], ["O", "4i", 0.2008, 0, 0.304], ["O", "4i", 0.411, 0, 0.599], ["O", "8j", 0.1446, 0.2568, 0.7801]], "relaxed_in": "r²SCAN", "starting_structure": "a calculated one from the Materials Project"}, "values": {"infrared_active_lines": 21, "strongest_line_cm-1": 813, "its_intensity_km_per_mol": 1337, "total_intensity_km_per_mol": 5969, "highest_polar_longitudinal_frequency_cm-1": 946, "lines": [{"frequency_cm-1": 33, "symmetry": "Bg", "relative_intensity": null, "raman_active": true, "kinetic_energy": "Pb 50%, O 41%"}, {"frequency_cm-1": 38, "symmetry": "Ag", "relative_intensity": null, "raman_active": true, "kinetic_energy": "Pb 74%, W 19%"}, {"frequency_cm-1": 46, "symmetry": "Bg", "relative_intensity": null, "raman_active": true, "kinetic_energy": "Pb 43%, W 38%, O 19%"}, {"frequency_cm-1": 47, "symmetry": "Au (∥ b)", "relative_intensity": 7, "raman_active": false, "kinetic_energy": "W 44%, Pb 36%, O 21%", "motion": "shifts WO₄ groups"}, {"frequency_cm-1": 55, "symmetry": "Ag", "relative_intensity": null, "raman_active": true, "kinetic_energy": "W 44%, Pb 42%", "motion": "shifts WO₄ groups"}, {"frequency_cm-1": 64, "symmetry": "Bu (⊥ b)", "relative_intensity": 5, "raman_active": false, "kinetic_energy": "Pb 66%, W 25%"}, {"frequency_cm-1": 67, "symmetry": "Au (∥ b)", "relative_intensity": 0, "raman_active": false, "kinetic_energy": "O 84%, Pb 16%", "motion": "turns WO₄ groups"}, {"frequency_cm-1": 67, "symmetry": "Ag", "relative_intensity": null, "raman_active": true, "kinetic_energy": "W 58%, O 26%, Pb 16%", "motion": "shifts WO₄ groups"}, {"frequency_cm-1": 71, "symmetry": "Bu (⊥ b)", "relative_intensity": 0, "raman_active": false, "kinetic_energy": "Pb 79%"}, {"frequency_cm-1": 74, "symmetry": "Bg", "relative_intensity": null, "raman_active": true, "kinetic_energy": "Pb 62%, O 21%, W 18%"}, {"frequency_cm-1": 77, "symmetry": "Bu (⊥ b)", "relative_intensity": 4, "raman_active": false, "kinetic_energy": "Pb 49%, W 31%, O 20%"}, {"frequency_cm-1": 86, "symmetry": "Bg", "relative_intensity": null, "raman_active": true, "kinetic_energy": "O 51%, Pb 37%"}, {"frequency_cm-1": 89, "symmetry": "Ag", "relative_intensity": null, "raman_active": true, "kinetic_energy": "Pb 67%, W 23%"}, {"frequency_cm-1": 89, "symmetry": "Bu (⊥ b)", "relative_intensity": 10, "raman_active": false, "kinetic_energy": "Pb 69%, W 23%"}, {"frequency_cm-1": 100, "symmetry": "Au (∥ b)", "relative_intensity": 0, "raman_active": false, "kinetic_energy": "O 69%, Pb 30%", "motion": "turns WO₄ groups"}, {"frequency_cm-1": 105, "symmetry": "Ag", "relative_intensity": null, "raman_active": true, "kinetic_energy": "Pb 93%"}, {"frequency_cm-1": 111, "symmetry": "Bg", "relative_intensity": null, "raman_active": true, "kinetic_energy": "O 94%", "motion": "turns WO₄ groups"}, {"frequency_cm-1": 131, "symmetry": "Ag", "relative_intensity": null, "raman_active": true, "kinetic_energy": "O 83%", "motion": "turns WO₄ groups"}, {"frequency_cm-1": 135, "symmetry": "Au (∥ b)", "relative_intensity": 2, "raman_active": false, "kinetic_energy": "Pb 54%, O 45%"}, {"frequency_cm-1": 135, "symmetry": "Bu (⊥ b)", "relative_intensity": 2, "raman_active": false, "kinetic_energy": "O 92%", "motion": "turns WO₄ groups"}, {"frequency_cm-1": 147, "symmetry": "Ag", "relative_intensity": null, "raman_active": true, "kinetic_energy": "Pb 92%"}, {"frequency_cm-1": 263, "symmetry": "Au (∥ b)", "relative_intensity": 20, "raman_active": false, "kinetic_energy": "O 85%, W 15%", "motion": "bends WO₄ groups"}, {"frequency_cm-1": 281, "symmetry": "Bg", "relative_intensity": null, "raman_active": true, "kinetic_energy": "O 90%", "motion": "bends WO₄ groups"}, {"frequency_cm-1": 291, "symmetry": "Bu (⊥ b)", "relative_intensity": 5, "raman_active": false, "kinetic_energy": "O 91%", "motion": "bends WO₄ groups"}, {"frequency_cm-1": 297, "symmetry": "Bg", "relative_intensity": null, "raman_active": true, "kinetic_energy": "O 99%", "motion": "bends WO₄ groups"}, {"frequency_cm-1": 298, "symmetry": "Bu (⊥ b)", "relative_intensity": 15, "raman_active": false, "kinetic_energy": "O 89%", "motion": "bends WO₄ groups"}, {"frequency_cm-1": 303, "symmetry": "Au (∥ b)", "relative_intensity": 14, "raman_active": false, "kinetic_energy": "O 98%", "motion": "bends WO₄ groups"}, {"frequency_cm-1": 312, "symmetry": "Bu (⊥ b)", "relative_intensity": 9, "raman_active": false, "kinetic_energy": "O 92%", "motion": "bends WO₄ groups"}, {"frequency_cm-1": 316, "symmetry": "Au (∥ b)", "relative_intensity": 22, "raman_active": false, "kinetic_energy": "O 98%", "motion": "stretches Pb–O"}, {"frequency_cm-1": 317, "symmetry": "Ag", "relative_intensity": null, "raman_active": true, "kinetic_energy": "O 90%", "motion": "bends WO₄ groups"}, {"frequency_cm-1": 318, "symmetry": "Bg", "relative_intensity": null, "raman_active": true, "kinetic_energy": "O 98%", "motion": "stretches Pb–O"}, {"frequency_cm-1": 324, "symmetry": "Ag", "relative_intensity": null, "raman_active": true, "kinetic_energy": "O 93%", "motion": "bends WO₄ groups"}, {"frequency_cm-1": 345, "symmetry": "Ag", "relative_intensity": null, "raman_active": true, "kinetic_energy": "O 95%", "motion": "bends WO₄ groups"}, {"frequency_cm-1": 346, "symmetry": "Bg", "relative_intensity": null, "raman_active": true, "kinetic_energy": "O 99%", "motion": "stretches Pb–O"}, {"frequency_cm-1": 388, "symmetry": "Bu (⊥ b)", "relative_intensity": 38, "raman_active": false, "kinetic_energy": "O 95%", "motion": "stretches Pb–O"}, {"frequency_cm-1": 411, "symmetry": "Bu (⊥ b)", "relative_intensity": 30, "raman_active": false, "kinetic_energy": "O 96%", "motion": "stretches Pb–O"}, {"frequency_cm-1": 473, "symmetry": "Ag", "relative_intensity": null, "raman_active": true, "kinetic_energy": "O 98%", "motion": "stretches Pb–O"}, {"frequency_cm-1": 783, "symmetry": "Ag", "relative_intensity": null, "raman_active": true, "kinetic_energy": "O 88%", "motion": "stretches W–O antisymmetrically"}, {"frequency_cm-1": 803, "symmetry": "Bu (⊥ b)", "relative_intensity": 96, "raman_active": false, "kinetic_energy": "O 88%", "motion": "stretches W–O antisymmetrically"}, {"frequency_cm-1": 811, "symmetry": "Ag", "relative_intensity": null, "raman_active": true, "kinetic_energy": "O 87%", "motion": "stretches W–O antisymmetrically"}, {"frequency_cm-1": 811, "symmetry": "Au (∥ b)", "relative_intensity": 64, "raman_active": false, "kinetic_energy": "O 88%", "motion": "stretches W–O antisymmetrically"}, {"frequency_cm-1": 813, "symmetry": "Bu (⊥ b)", "relative_intensity": 100, "raman_active": false, "kinetic_energy": "O 88%", "motion": "stretches W–O antisymmetrically"}, {"frequency_cm-1": 816, "symmetry": "Bg", "relative_intensity": null, "raman_active": true, "kinetic_energy": "O 88%", "motion": "stretches W–O antisymmetrically"}, {"frequency_cm-1": 945, "symmetry": "Bu (⊥ b)", "relative_intensity": 1, "raman_active": false, "kinetic_energy": "O 100%", "motion": "stretches W–O symmetrically"}, {"frequency_cm-1": 946, "symmetry": "Ag", "relative_intensity": null, "raman_active": true, "kinetic_energy": "O 100%", "motion": "stretches W–O symmetrically"}]}, "measured": ["The measured highest zone-centre phonon that isn't an LO mode is 923 cm⁻¹, by Raman and infrared spectroscopy, on a powder (Jantz et al., Zeitschrift für anorganische und allgemeine Chemie, 2017).", "A measured frequency includes anharmonicity, which a harmonic one leaves out, and a mode that the measurement doesn't see can lie higher."], "ground_state": {"method": "r²SCAN", "program": "dft", "energy_above_hull_meV_per_atom": 5, "magnetic_order": "none"}, "notes_on_the_results": {"notes": ["The second strongest line, at 803 cm⁻¹, is 96% as strong as the strongest, so a small error could make them change places.", "The Born charges, as means over directions and each element's atoms, are 3.19 for Pb, 4.00 for W and −2.08 for O. A line's dipole needn't follow from the mean Born charges, since their principal values run from 2.61 to 3.79 for Pb and from −4.22 to −0.68 for O."]}, "run_times": {"this_property": ["r²SCAN DFPT Γ-point phonons, permittivity and Born charges with their ground state (16 atoms, 36 k-points, further k-points of its own for the field's response): 46 s on 16 vCPUs (AMD EPYC).", "r²SCAN DFPT Γ-point phonons with their ground state (16 atoms, 135 k-points): 68 s on 16 vCPUs (AMD EPYC).", "Together these used 30 vCPU-minutes."]}}